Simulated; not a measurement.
{"formula": "Au4In3Ga4", "space_group": "Immm", "property": "electric field gradients and quadrupole couplings", "method": {"name": "r²SCAN", "program": "dft", "known_error": "These runs use's own PAW data, which differ from the ground state's."}, "notes": ["The gradients are for atoms at rest. Vzz is the tensor's principal value of largest size. A coupling is the size of eQVzz/h, for the isotope's tabulated quadrupole moment Q (Stone, IAEA, INDC(NDS)-0833, 2021). A site's number counts its element's sites in the structure's order.", "Spin–orbit coupling is left out, which can move the gradients at and beside Au and In. In our tests it moved some heavy elements' by next to nothing, and Bi's in Bi₂Se₃ by over half."], "caution": "Some of these results are doubtful; see the notes after them.", "structure": {"cell": {"a": 3.722, "b": 8.165, "c": 14.52}, "sites": [["Au", "4g", 0, 0.2362, 0], ["Au", "4i", 0, 0, 0.2695], ["In", "2c", 0.5, 0.5, 0], ["In", "4j", 0.5, 0, 0.1042], ["Ga", "8l", 0, 0.2927, 0.1758]], "relaxed_in": "r²SCAN", "starting_structure": "a calculated one from the Alexandria database"}, "values": {"sites": {"Au1": {"Vzz_1e21_V_per_m2": -21.3, "asymmetry": 0.29, "Vzz_axis": "along c (towards a neighbouring Ga)", "isotope": "197Au", "quadrupole_coupling_size_MHz": 282, "highest_NQR_line_MHz": 143}, "Au2": {"Vzz_1e21_V_per_m2": -22.7, "asymmetry": 0.27, "Vzz_axis": "along b", "isotope": "197Au", "quadrupole_coupling_size_MHz": 300, "highest_NQR_line_MHz": 152}, "In1": {"Vzz_1e21_V_per_m2": 15.4, "asymmetry": 0.3, "isotope": "115In", "quadrupole_coupling_size_MHz": 288, "highest_NQR_line_MHz": 47.6}, "In2": {"Vzz_1e21_V_per_m2": -5.01, "asymmetry": 0.04, "isotope": "115In", "quadrupole_coupling_size_MHz": 93.5, "highest_NQR_line_MHz": 15.6}, "Ga": {"Vzz_1e21_V_per_m2": -3.56, "asymmetry": 0.54, "isotope": "69Ga", "quadrupole_coupling_size_MHz": 14.7, "highest_NQR_line_MHz": 7.72}}}, "ground_state": {"method": "r²SCAN", "program": "dft", "energy_above_hull_meV_per_atom": 99, "magnetic_order": "none"}, "notes_on_the_results": {"notes": ["By Löwdin's projections in the DFT code, Au1's d orbitals hold 9.61 electrons, and dxy + dx²−y² − (dxz + dyz)/2 − dz² is +0.07, with z along the axis of Vzz; Au2's d orbitals hold 9.54 electrons, and dxy + dx²−y² − (dxz + dyz)/2 − dz² is +0.06, with z along the axis of Vzz. These counts move charge from anions to cations, so they compare only between sites with like neighbours, and to about 0.03 electron. A positive imbalance makes Vzz more positive, but uneven p orbitals, which aren't counted, often outweigh it.", "The gradient at Au1 and Au2 is less sure than the known error says. Those of linear gold(I) were 11 to 38% too small, and those of square-planar gold(III) up to 1.9 mm/s off, most of all where the measured one is near zero.", "At In1, In2 and Ga, a coarser mesh of k-points may change the gradient by up to a quarter, or by 0.04 × 10²¹ V/m² where it is small."]}, "run_times": {"this_property": ["r²SCAN single point with electric field gradients (11 atoms, 1,080 k-points): 71 s on 4 vCPUs (Intel Xeon).", "r²SCAN single point with electric field gradients on a coarser k-mesh as a check (11 atoms, 480 k-points): 18 s on 4 vCPUs (Intel Xeon).", "r²SCAN single point (11 atoms, 480 k-points): 26 s on 16 vCPUs (Intel Xeon).", "Together these used 13 vCPU-minutes."]}}